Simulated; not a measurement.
{"formula": "Pb2P3O10", "space_group": "Cm", "property": "relaxed structure and formation energy", "method": {"name": "r²SCAN", "program": "dft", "known_error": "On oxides and halides in our tests, it missed measured formation enthalpies by 0.07 eV per atom and volumes by 1% on average. Its competing phases and elements may have used one too. Put on one zero, their energies agreed within 0.13 meV per atom in nine of ten, but about one magnetic run in fifty ended in another state."}, "notes": ["A learned potential took the relaxation's first steps, and DFT finished it. No distortion of lower symmetry was looked for, except any that an order of spins or orbitals brings, so the crystal may be unstable against one.", "The values with spin–orbit coupling rest on a further run, with no atom moved. All the others leave it out. In our tests on four compounds of Pb, formation energies lay 0.12 eV per atom below measured enthalpies on average without the coupling, and 0.03 below with it.", "The hull is built from a list of measured and predicted phases of these elements, in the same method. Most of those were relaxed by a learned potential and then loosely by DFT, which in a few left the potential's cell as it was.", "Without spin–orbit coupling, which lowers free atoms of Tl, Pb, Bi and Po, the cohesive energy is too high.", "The states at the Fermi level are averaged over about 0.1 eV.", "A label such as P1 counts that element's sites, in the structure's order.", "The formation energy is relative to fcc Pb, black P (measured enthalpies usually start from red P or else from white P, which lies higher) and O₂ molecules.", "Our list of phases has no other structure of this formula, so none was compared."], "structure": {"cell": {"a": 5.536, "b": 14.834, "c": 4.914, "beta": 98.26}, "sites": [["Pb", "4b", 0, 0.1473, 0], ["P", "2a", 0.4526, 0, 0.7524], ["P", "4b", 0.0789, 0.3405, 0.4602], ["O", "2a", 0.2585, 0, 0.9393], ["O", "2a", 0.7163, 0, 0.873], ["O", "4b", 0.1558, 0.2831, 0.7176], ["O", "4b", 0.2976, 0.3886, 0.3776], ["O", "4b", 0.3929, 0.0839, 0.5512], ["O", "4b", 0.4148, 0.2079, 0.231]], "relaxed_in": "r²SCAN", "before_relaxation": {"source": "a calculated one from the Materials Project", "space_group": "Cm", "cell": {"a": 5.705, "b": 14.983, "c": 5.009, "beta": 98.72}, "sites": [["Pb", "4b", 0, 0.1475, 0], ["P", "2a", 0.4558, 0, 0.7447], ["P", "4b", 0.0819, 0.3392, 0.4584], ["O", "2a", 0.2606, 0, 0.9199], ["O", "2a", 0.7123, 0, 0.8745], ["O", "4b", 0.155, 0.2813, 0.7136], ["O", "4b", 0.301, 0.3855, 0.3844], ["O", "4b", 0.4009, 0.0841, 0.5436], ["O", "4b", 0.4232, 0.2072, 0.2264]]}}, "values": {"formation_energy_eV_per_atom": -2.035, "energy_above_hull_meV_per_atom": 64, "cohesive_energy_eV_per_atom": 4.98, "band_gap_eV": 0.0, "states_at_fermi_level_per_eV_per_atom": 0.32, "unenhanced_sommerfeld_coefficient_mJ_per_K2_per_mol_of_atoms": 0.76, "density_g_per_cm3": 5.55, "volume_Å3_per_atom": 13.31, "magnetic_order": "none", "formation_energy_with_spin_orbit_eV_per_atom": -1.987, "band_gap_with_spin_orbit_eV": 0.0, "states_at_fermi_level_with_spin_orbit_per_eV_per_atom": 0.32, "dimensions_of_bonding": 3, "is_polar": true, "nearest_neighbours_Å": {"P–O": 1.49, "Pb–O": 2.36}, "neighbours": {"Pb": "7 O at 2.36 to 2.71 Å [1 more O at 3.15 Å]", "P1 and P2": "4 O at 1.49 to 1.63 Å", "O1, O2, O3 and O6": "1 P at 1.49 to 1.53 Å and 2 Pb at 2.42 to 2.71 Å", "O4": "1 P at 1.51 Å and 1 Pb at 2.36 Å (P–O–Pb 126°)", "O5": "2 P at 1.59 and 1.63 Å (129° apart)"}, "lowest_mixture_of_other_formulas": [{"formula": "Pb3P4O13", "space_group": "P-1", "share_of_atoms": 0.667, "formation_energy_eV_per_atom": -2.163, "structure_is_from": "the Materials Project"}, {"formula": "PbP2O6", "space_group": "P2_1/c", "share_of_atoms": 0.3, "formation_energy_eV_per_atom": -2.188, "structure_is_from": "the Materials Project"}, {"formula": "O2", "space_group": "C2/m", "share_of_atoms": 0.033, "formation_energy_eV_per_atom": -0.028, "structure_is_from": "the Materials Project"}], "energy_above_that_mixture_meV_per_atom": 64}, "notes_on_the_results": {"notes": ["Through its 7 O, Pb shares edges with 3 Pb, and corners with 7 P. Through its 4 O, P1 shares corners with 4 Pb and 2 P (P–O–P 129°). Through its 4 O, P2 shares corners with 5 Pb and 1 P (P–O–P 129°).", "The relaxed crystal is itself among the listed phases, one from the Materials Project, and the Materials Project or the COD lists a sample in its space group. But such lists sometimes leave out a sample's hydrogen, and with so much oxygen that one may really be a hydrate or a hydroxide, so this crystal needn't have been made.", "No moments survive from a start with parallel spins."]}, "run_times": {"relaxation_and_ground_state": ["r²SCAN single point, 3 runs (15 atoms): from 12 s (48 k-points, spin-polarised) to 42 s (448 k-points) on 4 vCPUs (AMD EPYC), summing to 82 s.", "r²SCAN single point (15 atoms, 135 k-points, spin-polarised, light settings): 10 s on 16 vCPUs (AMD EPYC).", "r²SCAN relaxation (15 atoms, 216 k-points, 8 steps): 39 s on 4 vCPUs (AMD EPYC 9R45).", "r²SCAN single point with band energies (15 atoms, 240 k-points, bands at 320 k-points): 4 s on one H100 GPU.", "r²SCAN single point with density of states (15 atoms, 108 k-points, 864-point k-mesh for the density of states): 3 s on one H100 GPU.", "r²SCAN+SOC single point with density of states (15 atoms, 108 k-points, 864-point k-mesh for the density of states): 5 s on one H100 GPU.", "Together these used 11 vCPU-minutes and 12 s of an H100."]}}